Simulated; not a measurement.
{"material": "amorphous Si₆₉N₃₁ at 2.514 g/cm³", "family": "covalent amorphous films", "design": {"base": "Si", "second": "N", "second_percent": 31, "third": null, "third_percent": 0, "fourth": null, "fourth_percent": 0, "packing": 96}, "nominal_atomic_percent": {"N": 31.0, "Si": 69.0}, "method": "One cell of this glass, which learned potentials quenched from the melt and DFT then relaxed. One cell's values scatter about the glass's. Springs hindered gas molecules from forming while it was hot, and where there is Si they also hinder any O from bonding to C or H. The density is an input. So fast a quench leaves far more dangling bonds than a real film has, and the composition may really crystallise or unmix. VASP then calculated the cells in r²SCAN+rVV10 at one k-point, without spin. A cell counts as relaxed if no force is over 0.15 eV/Å. A learned potential proposes how the ions follow a strain or a field, and directions in which it slides are pinned. That can leave one cell's modulus a fifth too high. The moduli are Voigt's averages, an upper bound. Neighbours are counted within 0.4 Å of the sum of their covalent radii but not across four-membered rings, and their means are over the atoms other than hydrogen. The mean bond length averages each kind of bond's median, and leaves out bonds to hydrogen. The formation energy is from the elements' crystals and molecules, whose runs had their own cutoff and k-meshes, with no correction. The electrons' responses are plain r²SCAN's. The spectrum is of independent electrons on a finer mesh, with the empty bands raised by HSE06's shift. The index is at 633 nm, from ε∞ in a finite field, with that spectrum's dispersion. A defect's absorption can pull a cell's index below √ε∞.", "check_against_measurements": {"summary": "Against measurements on deposited films, at their measured densities, this method's mean error, and its root-mean-square error in a change, were: Young's modulus 15% high and 31% (9 cases, and 4 with no value); index 31% high and 76% (10 cases, and 7 with no value); dielectric constant κ 4% low and 23% (13 cases, and 1 with no value). Over amorphous materials of all sorts, they were 1% high and 2% for 50 bond lengths, and 1% high and 13% for 53 coordination numbers. The index did no better than predicting no change. No formation energy or thermal conductivity was compared.", "properties": {"Young's modulus": {"bar": "missed, with an error in a change of 31%, against a bar of 22% and 143% for predicting no change", "least_change_taken_as_resolved": "37%"}, "dielectric constant κ": {"bar": "missed, with an error in a change of 23%, against a bar of 15% and 40% for predicting no change", "least_change_taken_as_resolved": "27%"}, "mean bond length": {"bar": "missed, with an error in a change of 2.7% among films, against a bar of 2% and 22% for predicting no change", "least_change_taken_as_resolved": "4%"}, "mean coordination number": {"bar": "missed, with an error in a change of 13% (15% among films), against a bar of 10% and 69% for predicting no change", "least_change_taken_as_resolved": "17%"}}, "failed": {"refractive index": "an error in a change of 76%, against a bar of 3.5% and 18% for predicting no change"}}, "doubts": ["Its gap in r²SCAN is under 0.25 eV on the spectrum's finer mesh, and defect levels often inflate such a cell's ε∞, which here is 12.1."], "atoms_in_the_cell": {"N": 30, "Si": 67}, "density_g_per_cm3": 2.514, "youngs_modulus_gpa": 153.961, "mean_coordination": 3.691, "mean_bond_length_angstrom": 2.064, "formation_energy_ev_per_atom": -0.381, "pressure_gpa": -1.542, "bulk_modulus_gpa": 97.762, "shear_modulus_gpa": 62.205, "electronic_dielectric_constant": 12.138, "hse06_gap_between_levels_at_gamma_ev": 0.316, "failures": [], "structure_from_the_learned_potential": {"cubic_cell_side_angstrom": 11.499, "positions_angstrom": {"N": [[1.177, 2.672, 7.77], [6.738, 7.42, 7.251], [6.256, 5.049, 5.783], [3.876, 7.393, 7.319], [8.14, 9.68, 8.343], [7.231, 4.02, 3.38], [9.938, 2.851, 8.603], [4.518, 4.127, 10.81], [5.353, 5.172, 8.445], [3.67, 9.417, 10.919], [10.495, 2.36, 5.989], [5.331, 9.609, 8.453], [10.945, 9.041, 5.786], [0.974, 8.383, 10.822], [11.065, 4.935, 7.094], [7.895, 2.052, 7.051], [2.22, 9.171, 5.815], [9.612, 7.296, 7.456], [2.446, 5.103, 7.715], [9.421, 11.182, 6.445], [8.567, 1.208, 4.395], [4.825, 2.341, 8.701], [3.385, 6.709, 9.971], [10.871, 9.602, 8.535], [0.972, 7.447, 7.627], [8.187, 4.938, 7.684], [7.253, 3.21, 9.657], [5.088, 9.249, 5.704], [2.591, 9.327, 8.733], [8.994, 5.697, 5.091]], "Si": [[5.841, 7.334, 0.984], [6.529, 0.928, 6.867], [1.052, 5.861, 6.969], [6.626, 5.665, 7.348], [10.691, 5.706, 11.383], [6.723, 10.632, 8.618], [8.721, 9.503, 3.21], [1.229, 6.196, 4.617], [11.185, 3.618, 0.922], [2.724, 4.335, 4.79], [6.86, 0.871, 4.5], [2.996, 0.59, 6.271], [4.682, 1.743, 1.818], [2.487, 3.505, 6.983], [6.703, 10.593, 3.105], [5.551, 3.718, 9.459], [9.559, 10.743, 8.14], [9.123, 1.339, 6.02], [4.164, 5.814, 11.298], [2.424, 1.385, 2.406], [7.289, 11.241, 10.876], [8.14, 4.318, 1.976], [1.481, 0.536, 4.468], [3.172, 9.209, 2.867], [9.359, 6.238, 1.684], [11.015, 8.328, 7.384], [8.024, 1.909, 10.672], [9.697, 1.202, 3.078], [2.574, 8.308, 10.17], [3.981, 10.203, 9.38], [7.332, 5.383, 4.473], [8.129, 8.145, 1.296], [3.608, 10.074, 5.241], [1.362, 2.022, 0.364], [5.761, 11.245, 1.125], [4.962, 3.964, 5.369], [2.54, 5.882, 1.459], [9.147, 2.473, 1.149], [10.263, 5.877, 3.834], [9.89, 1.272, 9.438], [3.795, 1.199, 9.556], [0.794, 9.614, 4.883], [9.499, 5.692, 6.818], [4.539, 2.263, 6.956], [3.238, 6.869, 3.452], [0.742, 9.113, 2.56], [4.5, 9.333, 0.92], [5.735, 6.766, 3.286], [9.286, 9.637, 5.539], [3.661, 2.66, 11.425], [5.507, 8.9, 4.054], [10.405, 10.624, 2.042], [0.467, 0.472, 10.233], [2.405, 8.383, 7.321], [0.097, 4.035, 3.233], [9.287, 9.879, 0.064], [11.091, 3.193, 7.382], [5.281, 8.392, 7.195], [8.226, 8.342, 7.235], [11.34, 2.142, 4.475], [1.756, 1.099, 8.336], [2.333, 3.758, 2.614], [3.766, 6.035, 8.39], [11.338, 9.63, 10.232], [5.936, 2.821, 3.584], [8.287, 3.292, 8.243], [0.673, 7.346, 0.772]]}}, "structure_relaxed_by_dft": {"cubic_cell_side_angstrom": 11.499, "positions_angstrom": {"N": [[1.156, 2.666, 7.777], [6.732, 7.415, 7.22], [6.241, 5.02, 5.771], [3.865, 7.392, 7.337], [8.15, 9.664, 8.321], [7.27, 4.019, 3.361], [9.937, 2.846, 8.586], [4.542, 4.152, 10.826], [5.357, 5.176, 8.441], [3.702, 9.413, 10.935], [10.499, 2.357, 5.966], [5.332, 9.602, 8.448], [10.931, 9.0, 5.799], [0.989, 8.384, 10.838], [11.077, 4.937, 7.086], [7.909, 2.013, 7.063], [2.204, 9.183, 5.853], [9.598, 7.285, 7.464], [2.436, 5.114, 7.81], [9.451, 11.162, 6.424], [8.528, 1.208, 4.388], [4.792, 2.366, 8.716], [3.424, 6.719, 10.005], [10.875, 9.601, 8.53], [0.962, 7.454, 7.702], [8.179, 4.923, 7.661], [7.243, 3.195, 9.636], [5.067, 9.247, 5.705], [2.607, 9.332, 8.754], [9.02, 5.659, 5.087]], "Si": [[5.869, 7.334, 1.033], [6.503, 0.934, 6.893], [1.067, 5.876, 7.015], [6.616, 5.654, 7.331], [10.642, 5.713, 11.337], [6.729, 10.627, 8.574], [8.745, 9.571, 3.205], [1.27, 6.317, 4.719], [11.121, 3.554, 0.771], [2.691, 4.386, 4.889], [6.805, 0.887, 4.53], [2.979, 0.662, 6.152], [4.692, 1.748, 1.788], [2.508, 3.518, 7.088], [6.688, 10.613, 3.121], [5.545, 3.727, 9.453], [9.567, 10.736, 8.125], [9.126, 1.321, 6.007], [4.193, 5.83, 11.341], [2.413, 1.476, 2.39], [7.289, 11.211, 10.836], [8.238, 4.324, 1.997], [1.426, 0.512, 4.389], [3.179, 9.261, 2.896], [9.467, 6.276, 1.759], [11.007, 8.309, 7.411], [7.978, 1.889, 10.633], [9.658, 1.181, 3.064], [2.594, 8.31, 10.189], [3.996, 10.208, 9.393], [7.355, 5.37, 4.487], [8.171, 8.134, 1.343], [3.581, 10.093, 5.28], [1.371, 2.024, 0.304], [5.784, 11.245, 1.116], [4.941, 3.925, 5.345], [2.559, 5.894, 1.499], [9.092, 2.432, 1.092], [10.384, 5.872, 3.897], [9.886, 1.273, 9.425], [3.782, 1.201, 9.554], [0.78, 9.569, 4.893], [9.503, 5.684, 6.82], [4.539, 2.252, 6.952], [3.256, 6.903, 3.472], [0.725, 9.029, 2.576], [4.511, 9.344, 0.946], [5.756, 6.772, 3.33], [9.292, 9.629, 5.508], [3.671, 2.681, 11.415], [5.51, 8.897, 4.07], [10.443, 10.663, 2.009], [0.478, 0.462, 10.196], [2.393, 8.38, 7.354], [11.453, 3.946, 3.043], [9.302, 9.871, 0.065], [11.085, 3.195, 7.361], [5.27, 8.386, 7.196], [8.221, 8.334, 7.2], [11.297, 2.13, 4.427], [1.77, 1.078, 8.274], [2.236, 3.85, 2.719], [3.778, 6.042, 8.422], [11.346, 9.623, 10.23], [5.927, 2.838, 3.542], [8.283, 3.277, 8.219], [0.695, 7.28, 0.746]]}}, "run_times": ["melt and quenches on learned NEPs in LAMMPS, and an anneal on PET-MAD-S 1.6, 6 runs (97 to 103 atoms): 3,628 to 4,454 s each on 4 vCPUs (AMD EPYC).", "r²SCAN+rVV10 relaxation in VASP, 6 runs (97 to 103 atoms): 429 to 1,290 s each on 16 vCPUs (AMD EPYC).", "r²SCAN response to a field in VASP, with no result, 2 runs: 36 to 72 s each on 16 vCPUs (AMD EPYC, Intel Xeon).", "r²SCAN+rVV10 elastic constants in VASP, 6 runs (97 to 103 atoms): 865 to 1,314 s each on 16 vCPUs (AMD EPYC).", "HSE06 levels in VASP, 4 runs (97 to 103 atoms): 86 to 1,050 s each on 16 vCPUs (AMD EPYC, Intel Xeon).", "r²SCAN optical spectrum in VASP, 4 runs (97 to 103 atoms): 401 to 845 s each on 16 vCPUs (AMD EPYC).", "r²SCAN response to a field in VASP, 2 runs (97 to 103 atoms): 1,418 to 1,563 s each on 16 vCPUs (AMD EPYC).", "r²SCAN+rVV10 force constants in VASP, 2 runs (97 to 103 atoms): 609 to 947 s each on 16 vCPUs (AMD EPYC).", "r²SCAN response to a field in VASP (again, by damped steps, as the Born charges had missed their sum rule) (97 atoms): 9,740 s on 16 vCPUs (AMD EPYC)."]}